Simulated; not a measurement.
{"formula": "Ce2H2BrCl3", "space_group": "P3m1", "property": "band gap and magnetic moments under pressure", "method": {"name": "r²SCAN+rVV10, from cells of slightly less and more volume with the shape and atoms relaxed, at 0 K", "program": "dft", "known_error": "In our tests of r²SCAN on nine mostly stiff crystals without moments, the gap's dE/d ln V was on average 1.0 eV from the measured one and its dE/dP 7 meV per GPa, though a soft crystal's error per GPa can be many times that, and those tests say nothing of a magnet's slopes."}, "notes": ["The remaining notes are on the crystal's structure and ground state.", "r²SCAN leaves the 4f electron of trivalent Ce at the Fermi level, which can make an insulator a metal. A partly filled 4f shell has several states in r²SCAN, and a calculation can end in one that is up to 0.1 eV per atom above the lowest.", "Beside the open 4f shell of trivalent Ce, Eu or Yb, the gap in r²SCAN+rVV10 usually opens at the 4f levels, and was 4 to 8 times too narrow in our tests on five oxides.", "r²SCAN+rVV10 can choose the wrong magnetic order, or give one to a crystal that really has none."], "caution": "The crystal's structure or ground state is in some doubt; see the notes after the results.", "structure": {"cell": {"a": 3.984, "c": 13.126}, "sites": [["Ce", "1a", 0, 0, 0], ["Ce", "1a", 0, 0, 0.4873], ["H", "1b", "1/3", "2/3", 0.4872], ["H", "1c", "2/3", "1/3", 0.9984], ["Br", "1b", "1/3", "2/3", 0.85], ["Cl", "1b", "1/3", "2/3", 0.1336], ["Cl", "1c", "2/3", "1/3", 0.3527], ["Cl", "1c", "2/3", "1/3", 0.6217]], "relaxed_in": "r²SCAN+rVV10", "starting_structure": "a calculated one from the Open Quantum Materials Database"}, "values": {"gap_slope_with_pressure_meV_per_GPa": null, "gap_slope_with_log_volume_eV": null, "least_direct_gap_slope_with_log_volume_eV": null, "log_moment_slope_with_log_volume": null, "hydrostatic_bulk_modulus_GPa": null}, "ground_state": {"method": "r²SCAN+rVV10", "program": "dft", "energy_above_hull_meV_per_atom": 0, "band_gap_eV": 0.74, "magnetic_order": "ferromagnetic", "kind_of_order_is_decided_in_this_method": false}, "notes_on_the_results": {"notes": ["Under pressure the energy jumps in a strained cell, as it does where the electrons end in another state, so no slope is given.", "The remaining notes are on the crystal's structure and ground state.", "The magnetic order is undecided, since the runs disagree on how the lowest states rank.", "The magnetic order is in doubt, since the runs that ranked the orders may have filled the orbitals differently.", "In its magnetic order, a distortion strains the crystal by up to 0.4% and shifts atoms by up to 0.01 Å, which is averaged out in the structure that is given."]}, "run_times": {"this_property": ["r²SCAN+rVV10 relaxation in a fixed cell, 4 runs (32 atoms, 75 k-points, spin-polarised): from 15 min (1 step) to 46 min (5 steps) on 16 vCPUs (Intel Xeon), summing to 2.2 h.", "r²SCAN+rVV10 relaxation in a fixed cell, 2 runs (32 atoms, 75 k-points, spin-polarised, 6 steps): 23 min each on 32 vCPUs (AMD EPYC).", "r²SCAN+rVV10 relaxation in a fixed cell, with its SCF unconverged (32 atoms, 75 k-points, spin-polarised): 25 min on 16 vCPUs (Intel Xeon).", "Together these used 67 vCPU-hours."]}}